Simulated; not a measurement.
{"step": "H2O* + Cl* → HCl* + OH*", "face": "NbSi₂(10-12)", "about": "Part of a network of reactions for the thermal atomic layer deposition of NbSi2 on itself. The slab was cut from the crystal at rev-vdW-DF2's lattice (a = 4.810, c = 6.607 Å), and is 7.6 Å thick, with its lowest 52% of atoms held and Si outermost. In rev-vdW-DF2 it had the lowest surface energy, by only 1 to 3%, of 24 endings of 6 low-index faces that aren't polar, each in its smallest cell, at chemical potentials midway between those of the film's equilibria with its two neighbouring solids. In rev-vdW-DF2's tests of this slab with Cl, CO and an adatom, a finer k-mesh than the energies' moved an energy of adsorption by up to 0.006 eV (0.5%), a wider cell (where the site was the same) by 0.01 eV (1.0%), and more held layers by 0.03 eV (2.5%), where the percentages are of those energies' mean size.", "method": "Plane-wave PAW DFT in our DFT code. rev-vdW-DF2 made the structures and vibrations, from starts that learned potentials proposed, and r²SCAN+rVV10, optB88-vdW and RPBE are single points on those structures. optB88-vdW is close kin to rev-vdW-DF2, so their agreement shows little, and RPBE has no dispersion, so it binds large fragments too weakly. A star marks what is adsorbed. Each fragment is alone in its cell on a clean face, where a film that grows is crowded and rough. Energies are electronic, with no zero-point energy unless they say so. The slab is Nb27Si60, with its lowest 45 atoms held, in a cell of 1.53 nm² by 22.5 Å, with a dipole correction. Its k-mesh is 2×2 shifted for structures and 3×3 shifted for energies, which are extrapolated from a Gaussian smearing of 0.2 eV. Each energy had a search for lower electronic states. rev-vdW-DF2's also tested for a magnet, and the other methods have spin only where it found one. Wavenumbers are with the slab held still, so by the reduced mass the stretch of a bond to one of its atoms is too low, by up to about half where that atom is much the lighter. Reactants and products are each at their lowest found, and apart, from runs that aren't among those timed here. Atoms count as bonded within 1.22 times the sum of their covalent radii plus 0.1 Å, and hollows of different stacking aren't told apart.", "search": "The learned potential PET-MAD began 18 scans and 40 guesses with the bonds half made, and refined the lowest, which it also tried at 24 other places. Another learned potential climbed from 32 copies of the lowest tops. DFT tried 3 of the lowest paths, and a lower one may exist. Moves between sites and conformers are taken to be faster than the step. One calculator jumped between all these structures, which is the likely cause of any warning on its trajectory's energy.", "known_errors": ["Against 15 barriers of small molecules on Ru, Rh, Ir and NiAl, derived from measurements (three are those of functionals that match molecular beams, one of them RPBE), the mean absolute error was 0.41 eV (46% of the mean size) in rev-vdW-DF2, 0.50 (55%) in r²SCAN+rVV10, 0.35 (39%) in optB88-vdW and 0.16 (18%) in RPBE. On average rev-vdW-DF2 put the 7 from the gas 0.56 eV (77%) too low, the 5 splittings on the surface 0.29 eV (31%) too low and the 3 recombinations 0.28 eV (22%) too high. In rev-vdW-DF2, 29 differences between them of over 0.2 eV (0.87 on average) were 58% off, and 86% had the right sign. So rev-vdW-DF2 missed our pass mark (0.2 eV and 25%, with differences under 50% off and 85% right in sign). RPBE met it. Trends between faces are barely tested. No measured case had a halogen, a precursor or a large ligand, or was on Mo or a silicide.", "A random 162 steps were searched again on PET-MAD alone, about three times as hard and from another seed. In rev-vdW-DF2 its top was over 0.1 eV lower (about 14% of a typical barrier) in 24, and that much higher in 11. Only 10 of the lower ones were converged saddles that lead to the products, and those were at most 0.5 eV lower.", "As a test of the program alone, VASP made r²SCAN+rVV10 single points on the same structures for 1099 steps of smaller fragments without spin. Its barriers differed from our DFT code's by a mean 0.004 eV (0.6% of their mean size), and by at most 0.03."], "outcome": "The top is a saddle that was converged on DFT's forces, with a negative curvature along its mode. DFT relaxations from its two sides gave the structures before and after it. Those could stop at 0.05 eV/Å, so either may be a shelf and no true minimum.", "top_above_the_reactants_eV": {"rev-vdW-DF2": 0.59, "r²SCAN+rVV10": 0.65, "optB88-vdW": 0.59, "RPBE": 0.77, "range": "0.18 eV, 28% of their mean size (0.06 eV without RPBE)"}, "reaction_energy_eV": {"rev-vdW-DF2": 0.43, "r²SCAN+rVV10": 0.49, "optB88-vdW": 0.37, "RPBE": 0.32, "range": "0.17 eV, 42% of their mean size (0.12 eV without RPBE)", "signs": "agree"}, "rates": {"about": "By transition-state theory, at kT/h over the highest in free energy of the top and the two sides, with no tunnelling, diffusion or count of equivalent paths. Where two fragments meet, a constant is per site, and is to be multiplied by both coverages. The adsorbate's atoms vibrate harmonically on a rigid slab, with imaginary modes and those under 50 cm⁻¹ raised to that, which understates the entropy of what is loosely bound.", "°C": [200, 300, 400], "forward": {"rev-vdW-DF2_zero_point_change_to_the_top_eV": -0.11, "rev-vdW-DF2_prefactor_over_the_top_at_300_°C_per_s": "3.0e+11", "log10_rate_constant_per_s": {"rev-vdW-DF2": [6.5, 7.3, 7.9], "r²SCAN+rVV10": [5.8, 6.7, 7.4], "optB88-vdW": [6.4, 7.2, 7.8], "RPBE": [4.6, 5.7, 6.6], "range": [1.9, 1.6, 1.3], "range_without_RPBE": [0.7, 0.6, 0.5]}}, "backward": {"rev-vdW-DF2_zero_point_change_to_the_top_eV": -0.01, "rev-vdW-DF2_prefactor_over_the_top_at_300_°C_per_s": "1.7e+11", "log10_rate_constant_per_s": {"rev-vdW-DF2": [9.7, 9.9, 10.1], "r²SCAN+rVV10": [9.7, 9.9, 10.0], "optB88-vdW": [9.0, 9.4, 9.6], "RPBE": [6.6, 7.4, 7.9], "range": [3.1, 2.5, 2.2], "range_without_RPBE": [0.7, 0.5, 0.5]}}}, "in_rev-vdW-DF2": {"apart": {"H2O*": "O to 1 Nb", "Cl*": "Cl to 1 Nb and 1 Si", "HCl*": "no bond to the slab", "OH*": "O to 1 Nb and 1 Si"}, "along_the_path": {"before": {"eV_against_the_top_on_the_structures_mesh": -0.3, "parting_O1–H3_Å": 0.99, "forming_H3–Cl4_Å": 2.15, "bonded": "O to 1 Nb; Cl to 1 Nb and 1 Si"}, "top": {"eV_against_the_top_on_the_structures_mesh": 0.0, "parting_O1–H3_Å": 1.2, "forming_H3–Cl4_Å": 1.58, "bonded": "O to 1 Nb and 1 Si; Cl to 1 Nb"}, "after": {"eV_against_the_top_on_the_structures_mesh": -0.1, "parting_O1–H3_Å": 1.77, "forming_H3–Cl4_Å": 1.32, "bonded": "O to 1 Nb and 1 Si"}}, "at_the_top": {"bonds_to_the_slab_Å": {"O1–Si(s)": [1.95], "O1–Nb(s)": [2.38], "Cl4–Nb(s)": [2.8]}, "own_bonds_Å": {"O1–H2": 0.98, "O1–H3": 1.2, "H3–Cl4": 1.58}, "bader_charge_e": -0.75, "bader_charges_e": {"O1": -1.29, "H2": 0.6, "H3": 0.53, "Cl4": -0.58}, "work_function_eV": {"clean": 4.98, "with_it": 4.62}, "d_band_centre_of_the_bonded_atoms_when_clean_eV": 0.62, "largest_move_of_a_slab_atom_Å": 0.22, "wavenumbers_cm-1": "249i 86 129 167 221 459 512 647 776 973 1339 3595", "structure_Å": "O1 0.00 0.00 1.17; H2 0.39 -0.50 1.92; H3 -0.30 1.12 1.49; Cl4 -0.59 2.67 1.62; Nb(s) 1.38 0.26 -0.75; Si(s) -1.03 -1.00 -0.14; Nb(s) -0.05 3.16 -1.09"}}, "run_times": ["a search for a fragment's poses with the learned potential PET-MAD (90 atoms): 194 s on 16 vCPUs (Intel Xeon).", "a search for a step's saddles with the learned potential PET-MAD (91 atoms): 562 s on 16 vCPUs (AMD EPYC).", "rev-vdW-DF2 search for a saddle and its ends in our DFT code, with the learned potential PET-MAD choosing the steps, 2 runs (91 atoms): 486 to 661 s each on 16 vCPUs (AMD EPYC, Intel Xeon).", "rev-vdW-DF2 relaxation of a slab in our DFT code (87 atoms): 33 s on 16 vCPUs (AMD EPYC).", "rev-vdW-DF2 single point on a slab in our DFT code, with a search for lower electronic states, 3 runs (87 to 91 atoms): 16 to 217 s each on 16 vCPUs (AMD EPYC).", "r²SCAN+rVV10 single point on a slab in our DFT code, with a search for lower electronic states, 2 runs (87 to 91 atoms): 126 to 170 s each on 16 vCPUs (AMD EPYC, Intel Xeon).", "optB88-vdW single point on a slab in our DFT code, with a search for lower electronic states, 2 runs (87 to 91 atoms): 36 to 62 s each on 16 vCPUs (AMD EPYC, Intel Xeon).", "RPBE single point on a slab in our DFT code, with a search for lower electronic states, 2 runs (87 to 91 atoms): 31 to 106 s each on 16 vCPUs (AMD EPYC, Intel Xeon).", "searches for saddles and their ends with a learned potential, and not DFT (91 atoms): 27 s on one shared H100.", "rev-vdW-DF2 force constants of an adsorbate by finite differences in our DFT code (91 atoms): 475 s on 16 vCPUs (Intel Xeon)."]}